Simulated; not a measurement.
{"material": "amorphous Ti₀.₈Nd₀.₂O₁.₉ on GaP", "family": "amorphous insulators on silicon, germanium and other cubic channels", "design": {"channel": "GaP", "host": "Ti", "guest": "Nd", "share": 0.2, "nitrogen": 0}, "what": "one periodic stack of amorphous Ti₀.₈Nd₀.₂O₁.₉ and GaP(001), with two interfaces", "formula": "Ga48Nd8Ti32O88P40", "method": "A stack is periodic, with two abrupt interfaces on GaP(001), and has no native oxide, interlayer, hydrogen or fixed charge. Both of the channel's faces end in Ga. The insulator has just enough extra anions to take the electrons of the faces' cut bonds. The insulator was melted and quenched between the faces by the learned potential PET-MAD, with every mass set to 25 u, under restraints that keep the channel whole, its back bonds free of anions, the anions apart and the film unpolarised. Then r²SCAN relaxed it for up to about eight steps at one k-point, with the channel's inner planes held, and lined up the two sides by the potentials at their atoms. The insulator's edges are medians over 6 cells of the glass alone, which PET-MAD quenched and r²SCAN relaxed. They are from PBE0 with 1/ε∞ of exact exchange, in one snapshot of PET-MAD's zero-point and 300 K vibrations. The channel's edges are HSE06's at r²SCAN's lattice, with the valence edge raised as spin–orbit coupling raises r²SCAN's. The code is our DFT code, but for the channel's lattice and spin–orbit shift and the glass's ε∞, which are VASP's.", "check_against_measurements": {"summary": "This method failed its check, against internal photoemission from one group on 12 channels and photoemission from seven groups on silicon. Between channels, a change in the insulator's conduction edge over the channel's valence edge was 0.68 eV off (root mean square), where 0.5 was allowed and predicting no change gives 0.70. A change of insulator was 0.69 eV off for electrons, against 0.64, and 0.87 for holes, against 0.92. Without silica, both were about twice as far off as predicting no change. Against internal photoemission, the conduction edges of insulators other than silica lay 0.5 eV too low on silicon, on average, and 0.5 eV too high on germanium. Barriers for holes were 0.7 eV too high on average, and Al₂O₃'s and HfO₂'s on silicon 0.9 to 2.3 eV too high. Nine of the alloy channels weren't compared, SiGe among them. The channel's gap, which the barrier for electrons subtracts, is unchecked, as are the density, the permittivity and the bonds.", "properties": {}}, "known_limit": "Where our DFT code holds a lanthanide's 4f shell in the core, it uses pslibrary's PAW files with an added f projector. That projector was set by agreement with VASP, so a repeat in VASP isn't wholly independent.", "caveats": ["The potential feels no long-range field, and it sets where the ions near the interface end up, and so the interface's dipole. Melting eight pairs again in r²SCAN moved their mean barriers by up to 0.7 eV, and the standard errors leave that out.", "A stack has a gap if r²SCAN gives it over 0.3 eV at its one k-point. The others are averaged in, and the mean is unsound if they are the majority.", "The learned potential treated Nd as La. DFT has Nd with its 4f shell in the core, so the edges leave out any 4f levels.", "By our own rule, a cell is partly crystallised if its cations' strongest Bragg peak is over half a perfect crystal's. Glassy ones have 0.15 to 0.4 of it, and some lie between.", "The hybrid's gaps of these glasses can miss those of real films by about 2 eV either way. Silica's is 9.9 eV against a measured 8.9 (Afanas'ev and Stesmans, 2000)."], "this_stack": {"electron_barrier_ev": 0.18, "hole_barrier_ev": 2.352, "r2scan_gap_at_one_k_point_ev": 1.623}, "mean_of_all_stacks": {"electron_barrier_ev": 0.307, "hole_barrier_ev": 2.226, "percent_with_a_gap": 100.0}, "partly_crystallised": false, "strongest_bragg_peak_of_the_cations": 0.209, "mean_atom_of_the_channel_faces": {"bonds_to_insulator_anions": 2.062, "bonds_to_insulator_cations": 0.062, "bonds_along_the_face": 0.0, "share_with_under_four_bonds": 0.0}, "largest_force_left_ev_angstrom": 0.084, "quench_ps": 14.1, "structure_from_learned_potential": {"lattice_angstrom": [[10.9, 0.0, 0.0], [0.0, 10.9, 0.0], [0.0, 0.0, 30.159]], "sites_fractional": [["Ga", 0.0112, 0.0206, 0.4483], ["Ga", 0.2426, 0.233, 0.4618], ["Ga", 0.0322, 0.5128, 0.4508], ["Ga", 0.2204, 0.7432, 0.4568], ["Ga", 0.5199, 0.0114, 0.457], ["Ga", 0.7365, 0.2248, 0.4389], ["Ga", 0.5106, 0.5164, 0.4457], ["Ga", 0.7223, 0.7364, 0.4561], ["P", 0.1403, 0.371, 0.4085], ["P", 0.376, 0.1224, 0.4126], ["P", 0.1242, 0.878, 0.4068], ["P", 0.3707, 0.6386, 0.4086], ["P", 0.6228, 0.374, 0.4036], ["P", 0.8799, 0.1205, 0.3991], ["P", 0.6235, 0.8746, 0.4089], ["P", 0.8775, 0.6267, 0.4122], ["Ga", 0.0074, 0.2564, 0.3606], ["Ga", 0.2532, 0.0001, 0.3627], ["Ga", 0.9969, 0.7506, 0.3628], ["Ga", 0.2555, 0.5038, 0.3625], ["Ga", 0.4941, 0.2474, 0.3617], ["Ga", 0.7477, 0.9935, 0.36], ["Ga", 0.4985, 0.7528, 0.3619], ["Ga", 0.7558, 0.5028, 0.3625], ["P", 0.125, 0.125, 0.3162], ["P", 0.375, 0.375, 0.3162], ["P", 0.125, 0.625, 0.3162], ["P", 0.375, 0.875, 0.3162], ["P", 0.625, 0.125, 0.3162], ["P", 0.875, 0.375, 0.3162], ["P", 0.625, 0.625, 0.3162], ["P", 0.875, 0.875, 0.3162], ["Ga", 0.0, 0.0, 0.2711], ["Ga", 0.25, 0.25, 0.2711], ["Ga", 0.0, 0.5, 0.2711], ["Ga", 0.25, 0.75, 0.2711], ["Ga", 0.5, 0.0, 0.2711], ["Ga", 0.75, 0.25, 0.2711], ["Ga", 0.5, 0.5, 0.2711], ["Ga", 0.75, 0.75, 0.2711], ["P", 0.125, 0.375, 0.2259], ["P", 0.375, 0.125, 0.2259], ["P", 0.125, 0.875, 0.2259], ["P", 0.375, 0.625, 0.2259], ["P", 0.625, 0.375, 0.2259], ["P", 0.875, 0.125, 0.2259], ["P", 0.625, 0.875, 0.2259], ["P", 0.875, 0.625, 0.2259], ["Ga", 0.0, 0.25, 0.1807], ["Ga", 0.25, 0.0, 0.1807], ["Ga", 0.0, 0.75, 0.1807], ["Ga", 0.25, 0.5, 0.1807], ["Ga", 0.5, 0.25, 0.1807], ["Ga", 0.75, 0.0, 0.1807], ["Ga", 0.5, 0.75, 0.1807], ["Ga", 0.75, 0.5, 0.1807], ["P", 0.125, 0.125, 0.1355], ["P", 0.375, 0.375, 0.1355], ["P", 0.125, 0.625, 0.1355], ["P", 0.375, 0.875, 0.1355], ["P", 0.625, 0.125, 0.1355], ["P", 0.875, 0.375, 0.1355], ["P", 0.625, 0.625, 0.1355], ["P", 0.875, 0.875, 0.1355], ["Ga", 0.005, 0.996, 0.089], ["Ga", 0.2517, 0.248, 0.0903], ["Ga", 0.9943, 0.5048, 0.0927], ["Ga", 0.2582, 0.7448, 0.09], ["Ga", 0.4999, 0.9987, 0.091], ["Ga", 0.7493, 0.2502, 0.0878], ["Ga", 0.5038, 0.4963, 0.0865], ["Ga", 0.7499, 0.749, 0.0898], ["P", 0.1175, 0.3777, 0.0508], ["P", 0.3779, 0.1226, 0.0453], ["P", 0.1397, 0.8717, 0.0452], ["P", 0.3749, 0.6207, 0.039], ["P", 0.6314, 0.3772, 0.0392], ["P", 0.8742, 0.1143, 0.0441], ["P", 0.6255, 0.8754, 0.0456], ["P", 0.8705, 0.6196, 0.0448], ["Ga", 0.99, 0.2572, 0.0058], ["Ga", 0.2779, 0.9797, 0.9975], ["Ga", 0.0199, 0.729, 0.0066], ["Ga", 0.2209, 0.503, 0.0012], ["Ga", 0.5248, 0.2218, 0.9986], ["Ga", 0.7324, 0.0108, 0.997], ["Ga", 0.4917, 0.7705, 0.9986], ["Ga", 0.7794, 0.4835, 0.9871], ["Ti", 0.5723, 0.4451, 0.889], ["O", 0.2383, 0.2165, 0.7964], ["O", 0.4642, 0.6566, 0.6494], ["Ti", 0.8141, 0.3241, 0.9077], ["O", 0.5879, 0.1527, 0.6618], ["O", 0.4062, 0.0685, 0.858], ["O", 0.518, 0.497, 0.5706], ["O", 0.0987, 0.2814, 0.5672], ["O", 0.7097, 0.1374, 0.8055], ["Ti", 0.2136, 0.5828, 0.7506], ["O", 0.3992, 0.8894, 0.9708], ["O", 0.0534, 0.0089, 0.657], ["Ti", 0.6524, 0.8524, 0.9057], ["Ti", 0.6206, 0.7453, 0.6581], ["Ti", 0.9715, 0.4229, 0.7293], ["Ti", 0.4455, 0.5553, 0.8012], ["O", 0.7622, 0.9071, 0.9481], ["O", 0.8961, 0.889, 0.7114], ["O", 0.2045, 0.2054, 0.6427], ["Nd", 0.0372, 0.285, 0.8351], ["Ti", 0.5639, 0.049, 0.8232], ["O", 0.8821, 0.3464, 0.9695], ["Ti", 0.0679, 0.6339, 0.6711], ["O", 0.6913, 0.2754, 0.7357], ["O", 0.0203, 0.4817, 0.6542], ["O", 0.5795, 0.458, 0.7829], ["O", 0.6335, 0.5994, 0.4748], ["O", 0.3984, 0.6774, 0.7659], ["O", 0.4238, 0.4326, 0.4878], ["O", 0.4349, 0.515, 0.9259], ["O", 0.873, 0.1871, 0.5617], ["O", 0.5393, 0.905, 0.6609], ["O", 0.7375, 0.8504, 0.629], ["Ti", 0.8428, 0.0277, 0.8401], ["O", 0.932, 0.4252, 0.8872], ["O", 0.4565, 0.9629, 0.5098], ["O", 0.882, 0.4869, 0.5869], ["O", 0.6844, 0.3444, 0.8566], ["O", 0.2309, 0.8503, 0.5041], ["Ti", 0.8936, 0.8396, 0.5359], ["O", 0.0848, 0.1599, 0.4799], ["O", 0.1518, 0.4241, 0.7291], ["O", 0.9474, 0.9548, 0.8805], ["O", 0.4873, 0.3921, 0.6744], ["O", 0.4824, 0.8422, 0.8792], ["O", 0.2373, 0.6588, 0.6959], ["O", 0.3661, 0.7802, 0.5774], ["Ti", 0.6335, 0.3028, 0.6793], ["O", 0.0226, 0.7049, 0.8866], ["Ti", 0.1867, 0.7012, 0.8578], ["Nd", 0.301, 0.2779, 0.7234], ["O", 0.6565, 0.0557, 0.5747], ["Ti", 0.9019, 0.8918, 0.6485], ["O", 0.0004, 0.4185, 0.5024], ["O", 0.288, 0.8716, 0.657], ["O", 0.117, 0.1918, 0.9746], ["O", 0.869, 0.1896, 0.8834], ["O", 0.8288, 0.5089, 0.7085], ["Ti", 0.2523, 0.2157, 0.5812], ["O", 0.2882, 0.5363, 0.6136], ["O", 0.3801, 0.3208, 0.5938], ["O", 0.6416, 0.1299, 0.9719], ["Ti", 0.3295, 0.913, 0.8984], ["Ti", 0.004, 0.5615, 0.92], ["O", 0.2547, 0.0343, 0.9353], ["O", 0.8641, 0.6007, 0.9461], ["Ti", 0.3009, 0.7209, 0.6287], ["O", 0.327, 0.4599, 0.7763], ["O", 0.6507, 0.1114, 0.4763], ["Ti", 0.979, 0.2582, 0.5173], ["Ti", 0.4582, 0.3552, 0.5377], ["Nd", 0.841, 0.0849, 0.74], ["Ti", 0.7161, 0.1654, 0.534], ["O", 0.2719, 0.0433, 0.5848], ["O", 0.151, 0.5176, 0.8792], ["O", 0.1421, 0.6107, 0.4811], ["O", 0.3434, 0.6044, 0.8524], ["O", 0.4105, 0.2408, 0.9536], ["O", 0.7374, 0.7886, 0.5157], ["O", 0.1005, 0.6008, 0.9734], ["Ti", 0.2165, 0.0277, 0.6552], ["O", 0.5344, 0.9523, 0.7792], ["O", 0.0336, 0.6171, 0.7329], ["O", 0.9433, 0.6835, 0.5362], ["O", 0.4281, 0.3723, 0.8593], ["O", 0.6794, 0.4281, 0.9361], ["O", 0.9918, 0.842, 0.9639], ["Ti", 0.2952, 0.4467, 0.8957], ["O", 0.827, 0.2588, 0.4888], ["O", 0.9423, 0.9032, 0.5886], ["O", 0.6702, 0.9939, 0.8681], ["O", 0.2354, 0.4033, 0.9511], ["Nd", 0.4107, 0.8673, 0.7258], ["O", 0.9598, 0.2609, 0.7092], ["Ti", 0.4405, 0.4925, 0.6248], ["O", 0.6971, 0.6077, 0.6269], ["Nd", 0.9662, 0.2216, 0.6338], ["O", 0.5678, 0.5888, 0.86], ["O", 0.7649, 0.7662, 0.8806], ["O", 0.6144, 0.2941, 0.5385], ["Nd", 0.7243, 0.5775, 0.5478], ["O", 0.9383, 0.4098, 0.7859], ["O", 0.2321, 0.2695, 0.8827], ["Ti", 0.9088, 0.8286, 0.914], ["Ti", 0.2519, 0.2131, 0.9423], ["O", 0.9345, 0.9453, 0.4932], ["O", 0.8236, 0.9152, 0.797], ["O", 0.315, 0.2401, 0.5187], ["Ti", 0.3537, 0.2186, 0.8374], ["O", 0.1331, 0.7058, 0.6176], ["O", 0.2887, 0.0609, 0.7088], ["O", 0.761, 0.3522, 0.6452], ["O", 0.4925, 0.2146, 0.7968], ["Nd", 0.0855, 0.5477, 0.562], ["Ti", 0.6556, 0.0132, 0.6334], ["Ti", 0.3323, 0.9144, 0.5435], ["O", 0.5683, 0.723, 0.9449], ["Nd", 0.8437, 0.7261, 0.7514], ["O", 0.2244, 0.8704, 0.855], ["Ti", 0.8324, 0.5195, 0.6463], ["Ti", 0.6381, 0.3062, 0.7946], ["O", 0.1606, 0.6727, 0.8002], ["Ti", 0.4484, 0.6765, 0.9012], ["O", 0.6523, 0.735, 0.7142], ["O", 0.917, 0.7046, 0.6589], ["O", 0.9527, 0.1168, 0.8041], ["O", 0.2948, 0.7394, 0.9152], ["O", 0.8132, 0.0558, 0.6548]]}, "structure_after_r2scan": {"lattice_angstrom": [[10.9, 0.0, 0.0], [0.0, 10.9, 0.0], [0.0, 0.0, 30.159]], "sites_fractional": [["Ga", 0.0109, 0.0166, 0.4489], ["Ga", 0.2398, 0.2355, 0.4617], ["Ga", 0.033, 0.5194, 0.4521], ["Ga", 0.2168, 0.7474, 0.4577], ["Ga", 0.5201, 0.0146, 0.4573], ["Ga", 0.7356, 0.2275, 0.438], ["Ga", 0.5087, 0.5179, 0.4459], ["Ga", 0.7209, 0.7368, 0.4567], ["P", 0.1383, 0.3743, 0.4092], ["P", 0.3746, 0.1241, 0.4129], ["P", 0.1247, 0.8792, 0.4058], ["P", 0.3688, 0.6412, 0.4094], ["P", 0.6202, 0.3754, 0.4035], ["P", 0.8797, 0.1198, 0.3998], ["P", 0.6227, 0.876, 0.4095], ["P", 0.8767, 0.6288, 0.4126], ["Ga", 0.007, 0.2564, 0.361], ["Ga", 0.2543, 0.001, 0.3623], ["Ga", 0.9969, 0.7508, 0.3626], ["Ga", 0.2556, 0.5041, 0.3627], ["Ga", 0.4936, 0.2471, 0.3615], ["Ga", 0.7476, 0.9936, 0.3601], ["Ga", 0.4982, 0.7529, 0.362], ["Ga", 0.7557, 0.5033, 0.3626], ["P", 0.125, 0.125, 0.3162], ["P", 0.375, 0.375, 0.3162], ["P", 0.125, 0.625, 0.3162], ["P", 0.375, 0.875, 0.3162], ["P", 0.625, 0.125, 0.3162], ["P", 0.875, 0.375, 0.3162], ["P", 0.625, 0.625, 0.3162], ["P", 0.875, 0.875, 0.3162], ["Ga", 0.0, 0.0, 0.2711], ["Ga", 0.25, 0.25, 0.2711], ["Ga", 0.0, 0.5, 0.2711], ["Ga", 0.25, 0.75, 0.2711], ["Ga", 0.5, 0.0, 0.2711], ["Ga", 0.75, 0.25, 0.2711], ["Ga", 0.5, 0.5, 0.2711], ["Ga", 0.75, 0.75, 0.2711], ["P", 0.125, 0.375, 0.2259], ["P", 0.375, 0.125, 0.2259], ["P", 0.125, 0.875, 0.2259], ["P", 0.375, 0.625, 0.2259], ["P", 0.625, 0.375, 0.2259], ["P", 0.875, 0.125, 0.2259], ["P", 0.625, 0.875, 0.2259], ["P", 0.875, 0.625, 0.2259], ["Ga", 0.0, 0.25, 0.1807], ["Ga", 0.25, 0.0, 0.1807], ["Ga", 0.0, 0.75, 0.1807], ["Ga", 0.25, 0.5, 0.1807], ["Ga", 0.5, 0.25, 0.1807], ["Ga", 0.75, 0.0, 0.1807], ["Ga", 0.5, 0.75, 0.1807], ["Ga", 0.75, 0.5, 0.1807], ["P", 0.125, 0.125, 0.1355], ["P", 0.375, 0.375, 0.1355], ["P", 0.125, 0.625, 0.1355], ["P", 0.375, 0.875, 0.1355], ["P", 0.625, 0.125, 0.1355], ["P", 0.875, 0.375, 0.1355], ["P", 0.625, 0.625, 0.1355], ["P", 0.875, 0.875, 0.1355], ["Ga", 0.0026, 0.9975, 0.0892], ["Ga", 0.2493, 0.25, 0.0904], ["Ga", 0.9927, 0.5067, 0.0925], ["Ga", 0.2557, 0.7467, 0.0896], ["Ga", 0.4988, 0.9993, 0.0908], ["Ga", 0.7477, 0.2513, 0.0879], ["Ga", 0.5017, 0.4983, 0.0866], ["Ga", 0.7488, 0.7494, 0.0896], ["P", 0.1147, 0.3792, 0.0503], ["P", 0.3746, 0.1236, 0.0457], ["P", 0.1355, 0.8744, 0.0449], ["P", 0.3713, 0.6215, 0.0386], ["P", 0.6276, 0.3776, 0.0389], ["P", 0.8709, 0.1156, 0.0439], ["P", 0.6229, 0.8754, 0.0448], ["P", 0.8679, 0.6201, 0.0441], ["Ga", 0.9867, 0.2586, 0.0055], ["Ga", 0.2715, 0.9852, 0.9977], ["Ga", 0.0154, 0.733, 0.0057], ["Ga", 0.2146, 0.5067, 0.0003], ["Ga", 0.5176, 0.2239, 0.9985], ["Ga", 0.7266, 0.0148, 0.9971], ["Ga", 0.4856, 0.7724, 0.9979], ["Ga", 0.7737, 0.4813, 0.9871], ["Ti", 0.5664, 0.4484, 0.8883], ["O", 0.2248, 0.2295, 0.7943], ["O", 0.4591, 0.659, 0.6459], ["Ti", 0.8125, 0.33, 0.9066], ["O", 0.5734, 0.1474, 0.6679], ["O", 0.4004, 0.0792, 0.8544], ["O", 0.5163, 0.5025, 0.5717], ["O", 0.0962, 0.2909, 0.5671], ["O", 0.6991, 0.145, 0.8017], ["Ti", 0.2058, 0.5918, 0.7474], ["O", 0.3894, 0.8897, 0.9707], ["O", 0.0484, 0.0268, 0.6535], ["Ti", 0.6462, 0.8605, 0.9049], ["Ti", 0.6161, 0.7547, 0.6527], ["Ti", 0.9663, 0.4351, 0.7279], ["Ti", 0.4355, 0.5687, 0.7977], ["O", 0.7564, 0.9182, 0.9462], ["O", 0.873, 0.9306, 0.7091], ["O", 0.2014, 0.2174, 0.6422], ["Nd", 0.0297, 0.2838, 0.8348], ["Ti", 0.5531, 0.0568, 0.8195], ["O", 0.8764, 0.3436, 0.9683], ["Ti", 0.0603, 0.6509, 0.6684], ["O", 0.6824, 0.2918, 0.7345], ["O", 0.0069, 0.503, 0.6475], ["O", 0.5696, 0.4696, 0.7822], ["O", 0.6345, 0.597, 0.4744], ["O", 0.3901, 0.6902, 0.7614], ["O", 0.4167, 0.4413, 0.4886], ["O", 0.4282, 0.5193, 0.9252], ["O", 0.8726, 0.1851, 0.5594], ["O", 0.5268, 0.9074, 0.6546], ["O", 0.7328, 0.869, 0.6289], ["Ti", 0.8333, 0.0292, 0.8351], ["O", 0.9337, 0.4272, 0.8854], ["O", 0.4583, 0.968, 0.5106], ["O", 0.87, 0.4561, 0.5851], ["O", 0.6776, 0.3517, 0.8542], ["O", 0.2288, 0.8655, 0.5019], ["Ti", 0.8891, 0.8308, 0.5357], ["O", 0.0817, 0.1587, 0.4805], ["O", 0.1449, 0.433, 0.724], ["O", 0.9392, 0.9632, 0.8773], ["O", 0.4606, 0.3912, 0.6766], ["O", 0.4733, 0.8485, 0.8799], ["O", 0.2284, 0.6681, 0.6921], ["O", 0.3602, 0.7878, 0.5752], ["Ti", 0.6081, 0.3038, 0.6806], ["O", 0.0141, 0.7099, 0.8853], ["Ti", 0.18, 0.7057, 0.8565], ["Nd", 0.2904, 0.2842, 0.7223], ["O", 0.6404, 0.0792, 0.5747], ["Ti", 0.8992, 0.9209, 0.6467], ["O", 0.0016, 0.4219, 0.5022], ["O", 0.2762, 0.8779, 0.6541], ["O", 0.117, 0.19, 0.9766], ["O", 0.8627, 0.1966, 0.8806], ["O", 0.8263, 0.5219, 0.704], ["Ti", 0.2512, 0.2241, 0.5802], ["O", 0.2794, 0.539, 0.6094], ["O", 0.3836, 0.323, 0.5932], ["O", 0.6332, 0.1311, 0.972], ["Ti", 0.32, 0.9092, 0.9005], ["Ti", 0.998, 0.5672, 0.9187], ["O", 0.2495, 0.0371, 0.9349], ["O", 0.8571, 0.5933, 0.9456], ["Ti", 0.2931, 0.7262, 0.6252], ["O", 0.3184, 0.4711, 0.7734], ["O", 0.6509, 0.116, 0.4768], ["Ti", 0.9773, 0.261, 0.516], ["Ti", 0.4596, 0.3636, 0.5372], ["Nd", 0.8312, 0.1185, 0.7371], ["Ti", 0.714, 0.1775, 0.5329], ["O", 0.2696, 0.0524, 0.5847], ["O", 0.1494, 0.5273, 0.8792], ["O", 0.1371, 0.6194, 0.484], ["O", 0.3411, 0.6146, 0.8497], ["O", 0.403, 0.2444, 0.9535], ["O", 0.731, 0.7855, 0.5169], ["O", 0.0939, 0.604, 0.9726], ["Ti", 0.215, 0.0384, 0.653], ["O", 0.5191, 0.962, 0.7754], ["O", 0.0271, 0.6234, 0.7313], ["O", 0.9259, 0.6694, 0.5418], ["O", 0.4206, 0.3748, 0.8593], ["O", 0.6725, 0.426, 0.935], ["O", 0.9847, 0.8432, 0.9622], ["Ti", 0.2889, 0.4499, 0.8957], ["O", 0.8274, 0.2659, 0.4873], ["O", 0.9329, 0.9112, 0.5856], ["O", 0.6606, 0.9953, 0.8632], ["O", 0.2272, 0.4052, 0.9505], ["Nd", 0.4101, 0.8748, 0.7195], ["O", 0.9465, 0.2784, 0.7029], ["Ti", 0.429, 0.495, 0.624], ["O", 0.7067, 0.6201, 0.6225], ["Nd", 0.966, 0.2282, 0.6297], ["O", 0.5642, 0.5945, 0.8604], ["O", 0.7586, 0.7706, 0.8814], ["O", 0.6211, 0.3157, 0.5341], ["Nd", 0.7233, 0.5705, 0.5453], ["O", 0.9359, 0.405, 0.7835], ["O", 0.2218, 0.274, 0.8815], ["Ti", 0.9023, 0.8385, 0.9118], ["Ti", 0.2457, 0.2154, 0.9414], ["O", 0.9383, 0.9197, 0.4893], ["O", 0.8169, 0.913, 0.7948], ["O", 0.3122, 0.2446, 0.5187], ["Ti", 0.3441, 0.2267, 0.835], ["O", 0.1273, 0.709, 0.613], ["O", 0.2883, 0.0677, 0.7063], ["O", 0.7273, 0.3558, 0.6439], ["O", 0.481, 0.2269, 0.7933], ["Nd", 0.0722, 0.5371, 0.5655], ["Ti", 0.648, 0.0251, 0.6317], ["Ti", 0.3292, 0.9244, 0.5423], ["O", 0.5632, 0.728, 0.944], ["Nd", 0.8413, 0.7514, 0.742], ["O", 0.2153, 0.8737, 0.8557], ["Ti", 0.8164, 0.5041, 0.6427], ["Ti", 0.6271, 0.3176, 0.7937], ["O", 0.1559, 0.675, 0.7986], ["Ti", 0.4463, 0.68, 0.8996], ["O", 0.6447, 0.7455, 0.709], ["O", 0.9285, 0.7503, 0.6641], ["O", 0.9435, 0.1229, 0.8002], ["O", 0.2877, 0.7385, 0.9147], ["O", 0.8066, 0.0819, 0.6485]]}, "definitions": "The barrier for holes is the channel's valence edge less the insulator's, and that for electrons is the insulator's conduction edge less the channel's. By our own rule, the glass's valence edge passes over one filled level for every 20 anions, which in oxides usually puts it 0.2 to 0.7 eV under the highest, and with nitrogen can put it further. Its conduction edge passes over up to as many empty levels that are spread over fewer than ten atoms.", "run_times": ["r²SCAN and HSE06 on the channel's crystal in our DFT code (8 atoms): 15 s on 16 vCPUs (AMD EPYC).", "melt, quench and vibrations of the glass with PET-MAD, 6 runs (116 atoms): 944 to 1,471 s each on 4 vCPUs (Intel Xeon).", "r²SCAN relaxation of the glass in our DFT code, 6 runs (116 atoms): 334 to 1,720 s each on 16 vCPUs (AMD EPYC, Intel Xeon).", "levels of the glass in our DFT code, once with HSE06 and twice with dielectric-dependent PBE0, 6 runs (116 atoms): 330 to 519 s each on 16 vCPUs (AMD EPYC).", "melt and quench of the insulator on the channel with PET-MAD, 10 runs (216 atoms): 492 to 1,669 s each on 16 vCPUs (AMD EPYC, Intel Xeon).", "r²SCAN relaxation of the stack in our DFT code, 10 runs (216 atoms): 190 to 323 s each on 16 vCPUs (AMD EPYC, Intel Xeon)."]}